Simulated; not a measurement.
{"formula": "TaCo4Zn3", "space_group": "I4/mmm", "property": "plasma frequency and Fermi velocity", "method": {"name": "r²SCAN", "program": "The DFT code and BoltzTraP2 26.3.1", "known_error": "In our tests on 28 metals, its plasma frequencies missed the measured ones by 13% in the median and were mostly too high, most of all in the magnets Fe and FeSn, at 1.7 and 2.6 times the measured."}, "notes": ["BoltzTraP2 interpolated the bands from 1212 irreducible k-points. The sums over the Fermi surface are at 300 K, without spin–orbit coupling, averaged over magnetic domains. The plasma frequency is Drude's, unscreened. All electrons are taken to have one mean free path λ, which isn't calculated. Correlations that make electrons heavier are left out.", "These are the figures of the magnetic order that is given, and can change much with that order.", "The remaining notes are on the crystal's structure and ground state.", "r²SCAN puts the magnetic metals Cr, Fe and Co too low in energy beside many of their compounds, so one that has been made can seem unstable, most of all where that element is among its competing phases.", "r²SCAN can give a metal moments that are too large, or that the real one lacks, and can choose the wrong order."], "caution": "The crystal's structure or ground state is in some doubt; see the notes after the results.", "structure": {"cell": {"a": 4.144, "c": 11.516}, "sites": [["Ta", "2a", 0, 0, 0], ["Co", "8g", 0, 0.5, 0.1274], ["Zn", "2b", 0, 0, 0.5], ["Zn", "4e", 0, 0, 0.2527]], "relaxed_in": "r²SCAN", "starting_structure": "a calculated one from the Alexandria database"}, "values": {"plasma_frequency_eV": 2.54, "rms_fermi_velocity_1e5_m_per_s": 2.88, "resistivity_times_mean_free_path_1e-16_ohm_m2": 23.7, "lowest_plasma_frequency_eV": 1.71, "highest_plasma_frequency_eV": 2.87, "resistivity_times_mean_free_path_along_best_axis_1e-16_ohm_m2": 19.7, "resistivity_times_mean_free_path_along_worst_axis_1e-16_ohm_m2": 39.7}, "ground_state": {"method": "r²SCAN", "program": "dft", "energy_above_hull_meV_per_atom": 67, "magnetic_order": "antiferromagnetic"}, "notes_on_the_results": {"notes": ["The plasma frequency is 2.87 eV in the ab plane and 1.71 along c, with a root mean square of 2.54. On their own k-mesh, these sums have 0.37 states per eV and atom at the Fermi level.", "The resistivity times λ is 19.7 × 10⁻¹⁶ Ω m² in the ab plane and 39.7 along c, with a harmonic mean of 23.7.", "The remaining notes are on the crystal's structure and ground state.", "In its magnetic order, a distortion strains the crystal by up to 2.1%, which is averaged out in the structure that is given."]}, "run_times": {"this_property": ["r²SCAN single point with band energies, 10 runs (16 atoms, 432 k-points, spin-polarised): from 1.8 min (bands at 83 k-points) to 3.4 min (bands at 320 k-points) on 16 vCPUs (AMD EPYC), summing to 26 min.", "BoltzTraP2, band interpolation and Boltzmann transport, 4 runs (16 atoms, 12 bands): from 4 s (207 irreducible k-points) to 16 s (1,212 irreducible k-points) on 4 vCPUs (AMD EPYC), summing to 31 s.", "Together these used 6.9 vCPU-hours."]}}